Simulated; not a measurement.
{"formula": "US2I2", "space_group": "C2/m", "property": "effective masses", "method": {"name": "r²SCAN+rVV10 without spin–orbit coupling or phonons, as the bare bands' conductivity masses, averaged over each edge's carriers at 300 K", "program": "The DFT code and BoltzTraP2 26.3.1"}, "notes": ["The layers lie in the ab plane.", "A carrier's mass is the harmonic mean over directions.", "The distance to the next band is the least at one k-point, among the states within 0.1 eV of the edge.", "The moments are held in their order, which a real crystal may have lost at 300 K. Another order, even of nearly the same energy, can halve or double a heavy mass.", "Values are capped at 50 mₑ. A heavier mass is only rough, and the interpolation's noise can make it far too light.", "In reality an actinide's 5f bands are much changed by spin–orbit coupling and by correlation, which are left out, so the figures for any edge that is made of them are only a rough guide.", "The remaining notes are on the crystal's structure and ground state.", "A partly filled 5f shell has several states in r²SCAN, and a calculation can end in one that is up to 0.1 eV per atom above the lowest, with another gap and another ranking of the magnetic orders.", "The ground state's moments on uranium are the spins alone, without the orbital moments that spin–orbit coupling brings. The real moments on uranium, and their order, may be quite different, or they may vanish.", "r²SCAN puts the filled 5f levels of uranium too high and the empty ones too low, so the real gap may be much wider than r²SCAN's, as it was by 1.5 to 2 eV in our tests of three dioxides.", "r²SCAN+rVV10 can choose the wrong magnetic order, or give one to a crystal that really has none."], "caution": "Some of these results are doubtful; see the notes after them.", "structure": {"cell": {"a": 7.605, "b": 12.923, "c": 7.604, "beta": 111.11}, "sites": [["U", "4g", 0, 0.1422, 0], ["S", "4i", 0.1219, 0, 0.2895], ["S", "4i", 0.2884, 0, 0.1272], ["I", "8j", 0.2422, 0.1894, 0.7465]], "relaxed_in": "r²SCAN+rVV10", "starting_structure": "a calculated one, made by putting other elements into a structure from the Materials Project or the Crystallography Open Database and relaxing it with the learned potential PET-OMat"}, "values": {"electron_mass_mₑ": 21, "electron_masses_by_direction_mₑ": {"at 8° from a": 8.7, "at 8° from the normal to the ab plane": 44, "along b": "over 50"}, "electron_mass_within_layers_mₑ": 17, "electron_density_of_states_mass_mₑ": 11, "effective_density_of_conduction_states_at_300_K_per_cm3": 9e+20, "distance_to_the_next_conduction_band_of_its_spin_eV": 0.0, "hole_mass_mₑ": 45, "hole_masses_by_direction_mₑ": {"at 4° from a": 23, "at 4° from the normal to the ab plane": 45, "along b": "over 50"}, "hole_mass_within_layers_mₑ": 46, "hole_density_of_states_mass_mₑ": 19, "effective_density_of_valence_states_at_300_K_per_cm3": 2e+21, "distance_to_the_next_valence_band_of_its_spin_eV": 0.0}, "ground_state": {"method": "r²SCAN+rVV10", "program": "dft", "energy_above_hull_meV_per_atom": 0, "magnetic_order": "antiferromagnetic"}, "notes_on_the_results": {"notes": ["Electrons: 8.66 mₑ at 8° from a, 44.4 at 8° from the normal to the ab plane and 280 along b, with a harmonic mean of 21.2. Within the layers the mass runs from 8.80 mₑ along a to 280 along b, with a harmonic mean of 17.1, or 15.0 with the heavier counted as 50. Their density-of-states mass, with all bands and valleys, is 10.9 mₑ. At the edge's own wavevector, the next band of its spin lies 0.10 eV higher. Among the states within 0.1 eV of the edge, that vertical distance falls to zero.", "Holes: 23.4 mₑ at 4° from a, 44.7 at 4° from the normal to the ab plane and 890 along b, with a harmonic mean of 45.3. Within the layers the mass runs from 23.5 mₑ along a to 890 along b, with a harmonic mean of 45.7, or 31.9 with the heavier counted as 50. Their density-of-states mass, with all bands and valleys, is 18.5 mₑ. At the edge's own wavevector, the next band of its spin lies 0.04 eV lower. Among the states within 0.1 eV of the edge, that vertical distance falls to zero.", "The gap of these bands, 0.96 eV, is well under HSE06's, 2.64, so their edges may be other states than the real ones, or have other shapes.", "The magnetic cell is twice as large as the crystal's primitive cell. That folds the bands, so the next band can be the same one, brought from another wavevector.", "A check of the slopes at some points suggests that the interpolation makes the holes about 8% too heavy.", "The remaining notes are on the crystal's structure and ground state.", "Against the structure on which the magnetic orders were first compared, the lowest one's relaxation strains the crystal by up to 2.0% and shifts atoms by up to 0.08 Å."], "on_the_method": {"known_error": "We have no test on magnets or on bands as narrow as its electrons' and holes', whose masses depend strongly on the functional, and whose real carriers often hop as small polarons."}}, "run_times": {"this_property": ["r²SCAN+rVV10 single point with band energies, 5 runs (20 atoms, 144 k-points, spin-polarised): from 64 s (bands at 1 k-point) to 5.0 min (bands at 320 k-points) on 16 vCPUs, summing to 12 min.", "BoltzTraP2, band interpolation and Boltzmann transport (20 atoms, 18 bands, 133 irreducible k-points): 5 s on 4 vCPUs (AMD EPYC).", "Together these used 3.2 vCPU-hours."]}}